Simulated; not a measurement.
{"step": "Si2Cl6* → SiCl2SiCl3* + Cl*", "covered_by": "iPr-amd*, 2 in the cell, or 1.3 a nm²", "abbreviations": {"iPr-amd": "N,N'-diisopropylacetamidinate, C8H17N2"}, "face": "NiSi(111)", "about": "Part of a network of reactions for the thermal atomic layer deposition of NiSi on itself. The slab was cut from the crystal at rev-vdW-DF2's lattice (a = 5.156, b = 3.364, c = 5.600 Å), and is 8.2 Å thick, with its lowest 57% of atoms held and Ni and Si outermost. In rev-vdW-DF2 it had the lowest surface energy, by only 1 to 3%, of 39 endings of 9 low-index faces that aren't polar, each in its smallest cell, at chemical potentials midway between those of the film's equilibria with its two neighbouring solids. In rev-vdW-DF2's tests of this slab with Cl, CO and an adatom, a finer k-mesh than the energies' moved an energy of adsorption by up to 0.01 eV (0.8%), a wider cell (where the site was the same) by 0.009 eV (0.7%), and more held layers by 0.03 eV (2.3%), where the percentages are of those energies' mean size.", "method": "Plane-wave PAW DFT in our DFT code. rev-vdW-DF2 made the structures and vibrations, from starts that learned potentials proposed, and r²SCAN+rVV10, optB88-vdW and RPBE are single points on those structures. optB88-vdW is close kin to rev-vdW-DF2, so their agreement shows little. RPBE has no dispersion, so it binds large fragments too weakly, to the slab and to each other. A star marks what is adsorbed. Energies are electronic, with no zero-point energy unless they say so. PET-MAD ran with D3 dispersion. The slab is Ni56Si64, with its lowest 68 atoms held, in a cell of 1.54 nm² by 30 Å, with a dipole correction. Its k-mesh is 2×2 shifted for structures and 3×3 shifted for energies, which are extrapolated from a Gaussian smearing of 0.2 eV. Each energy had a search for lower electronic states. rev-vdW-DF2's also tested for a magnet, and the other methods have spin only where it found one. In a bond or a structure the slab's atoms are marked (s) and the layer's (l), and z is from the slab's highest atom under the layer alone. Atoms count as bonded within 1.22 times the sum of their covalent radii plus 0.1 Å, and hollows of different stacking aren't told apart. Wavenumbers are with the slab held still, so by the reduced mass the stretch of a bond to one of its atoms is too low, by up to about half where that atom is much the lighter. The layer is held still too, so the stretch of a heavy atom's bond to one of its light atoms can be several times too low. The layer's copies are spectators, and whatever the equation names is added to them. Every structure has that same count, which stay whole on the slab but are arranged anew, and its energy is taken against the layer alone, as its own search arranged it, which needn't be the lowest way. What is added can squeeze the spectators into the rest of a small cell, which can cost more than on a wide face at this coverage. Only a metal atom that is added, bare or in a complex, may bond to spectators, and not if one of its ligands is their like. Any other bond to one counts as another species, and so as another step. Whether such a layer would form, or last at a process's temperature, isn't tested here. Each reactant and product is at its lowest found, in a cell of its own with the whole layer. But Si2Cl6* was sought by landing the free molecule, so a lower form may lie behind a barrier. A path may pass through such a form, and the values still count from the given one.", "the_layer_alone_in_rev-vdW-DF2": {"copies_by_their_bonds": {"N to 1 Ni; N to 1 Si": 2}}, "search": "The learned potential PET-MAD began 18 scans and 40 guesses with the bonds half made, tried tops in 96 further arrangements of the spectators, and refined the lowest. DFT tried 2 of its lowest paths, and a lower one may exist. Moves between sites, of the spectators too, are taken to be faster than the step.", "known_errors": ["Against 15 barriers of small molecules on Ru, Rh, Ir and NiAl, derived from measurements (three are those of functionals that match molecular beams, one of them RPBE), the mean absolute error was 0.41 eV (46% of the mean size) in rev-vdW-DF2, 0.50 (55%) in r²SCAN+rVV10, 0.35 (39%) in optB88-vdW and 0.16 (18%) in RPBE. On average rev-vdW-DF2 put the 7 from the gas 0.56 eV (77%) too low, the 5 splittings on the surface 0.29 eV (31%) too low and the 3 recombinations 0.28 eV (22%) too high. In rev-vdW-DF2, 29 differences between them of over 0.2 eV (0.87 on average) were 58% off, and 86% had the right sign. So rev-vdW-DF2 missed our pass mark (0.2 eV and 25%, with differences under 50% off and 85% right in sign). RPBE met it. Trends between faces are barely tested. No measured case had a halogen, a precursor or a large ligand, or was on Mo or a silicide.", "That check is of clean faces. Among spectators only two values were checked, water's binding among O on Ru and CO's barrier to burning among O on Rh (with 0.44 of a layer, against the measured 0.5), and the mean absolute error was 0.18 eV (20% of the mean size) in rev-vdW-DF2, 0.33 (37%) in r²SCAN+rVV10, 0.18 (21%) in optB88-vdW and 0.27 (30%) in RPBE. These are too few for a pass.", "A lower arrangement may exist. A fragment that is no step's reactant has seldom had such a start.", "Of 161 random states and tops on covered faces, a search twice as long from another seed found one lower by over 0.1 eV for 29 (18%), by 1.12 eV at most, and only a higher one for 25. It found one for 1 of the 2 that had none.", "In 14 random cases with no spin in the narrower cells, VASP's r²SCAN+rVV10 gave the saddles' heights over their two ends within 0.008 eV of this program's on average (1.0% of their mean size), and 0.04 eV at worst."], "outcome": "The top is a saddle that was converged on DFT's forces, with a negative curvature along its mode. DFT relaxations from its two sides gave the structures before and after it. Those could stop at 0.05 eV/Å, so either may be a shelf and no true minimum.", "top_above_the_reactants_eV": {"covered": {"rev-vdW-DF2": 0.51, "r²SCAN+rVV10": 0.61, "optB88-vdW": 0.5, "RPBE": 0.78, "range": "0.28 eV, 47% of their mean size (0.11 eV without RPBE)"}, "clean": {"rev-vdW-DF2": 0.41, "r²SCAN+rVV10": 0.53, "optB88-vdW": 0.45, "RPBE": 0.88}}, "top_above_the_free_molecule_eV": {"covered": {"rev-vdW-DF2": -0.11, "r²SCAN+rVV10": -0.03, "optB88-vdW": -0.38, "RPBE": 1.06, "range": "1.44 eV, 365% of their mean size (0.35 eV without RPBE)", "signs": "differ, but only by RPBE's"}, "clean": {"rev-vdW-DF2": -0.13, "r²SCAN+rVV10": -0.05, "optB88-vdW": -0.26, "RPBE": 1.27}}, "rise_of_the_top_from_the_clean_face_eV": {"rev-vdW-DF2": 0.01, "r²SCAN+rVV10": 0.02, "optB88-vdW": -0.12, "RPBE": -0.21, "range": "0.23 eV, of values near zero (0.14 eV without RPBE)", "signs": "too near zero to tell"}, "rates": {"about": "By transition-state theory, at kT/h over the highest in free energy of the top and the two sides, with no tunnelling, diffusion or count of equivalent paths. Where two fragments meet, a constant is per site, and is to be multiplied by both coverages. The adsorbate's atoms vibrate harmonically on a rigid slab, with imaginary modes and those under 50 cm⁻¹ raised to that, which understates the entropy of what is loosely bound. They leave out the layer's own vibrations and the entropy of its arrangements. The products apart have no energy here, so no rise to them is counted.", "°C": [200, 300, 400], "forward": {"rev-vdW-DF2_zero_point_change_to_the_top_eV": -0.05, "rev-vdW-DF2_prefactor_over_the_top_at_300_°C_per_s": "1.7e+13", "log10_rate_constant_per_s": {"rev-vdW-DF2": [8.3, 9.2, 9.9], "r²SCAN+rVV10": [7.3, 8.4, 9.1], "optB88-vdW": [8.5, 9.3, 10.0], "RPBE": [5.5, 6.9, 7.9], "range": [3.0, 2.4, 2.1], "range_without_RPBE": [1.2, 0.9, 0.9]}}, "from_the_gas": {"about": "Of an ideal gas that is trapped at every collision, and then either leaves or takes this step, on 15 sites a nm². It assumes a free way to where the path begins, which may be a ready hole in the layer, so the real chance may be orders of magnitude lower.", "collisions_per_site_and_s_at_10_Pa": [4900.0, 4500.0, 4100.0], "log10_chance_per_collision_if_the_way_in_is_free": {"rev-vdW-DF2": [-2.6, -2.6, -2.6], "r²SCAN+rVV10": [-3.5, -3.3, -3.2], "optB88-vdW": [-0.2, -0.5, -0.7], "RPBE": [-15.1, -12.9, -11.4], "range": [14.9, 12.4, 10.7], "range_without_RPBE": [3.3, 2.8, 2.5]}}}, "in_rev-vdW-DF2": {"apart": {"Si2Cl6*": "it lies clear of the slab", "Cl*": "Cl to 1 Si"}, "along_the_path": {"before": {"eV_against_the_top_on_the_structures_mesh": -0.47, "parting_Si2–Cl3_Å": 2.04, "bonded": "it lies clear of the slab"}, "top": {"eV_against_the_top_on_the_structures_mesh": 0.0, "parting_Si2–Cl3_Å": 2.48, "bonded": "Cl to 1 Si"}, "after": {"eV_against_the_top_on_the_structures_mesh": -0.77, "parting_Si2–Cl3_Å": 3.39, "bonded": "Si to 1 Si; Cl to 1 Si"}}, "at_the_top": {"bonds_to_the_slab_Å": {"Cl3–Si(s)": [2.35]}, "own_bonds_Å": {"Cl1–Si2": 2.11, "Si2–Cl3": 2.48, "Si2–Cl4": 2.11, "Si2–Si5": 2.37, "Si5–Cl6": 2.07, "Si5–Cl7": 2.08, "Si5–Cl8": 2.08}, "bader_charge_e": -0.73, "bader_charges_e": {"Cl1": -0.72, "Si2": 1.58, "Cl3": -0.62, "Cl4": -0.73, "Si5": 1.95, "Cl6": -0.72, "Cl7": -0.73, "Cl8": -0.74}, "work_function_eV": {"the_layer_alone": 3.34, "with_it": 4.22}, "wavenumbers_cm-1": "141i 13 19 22 28 39 42 49 58 66 111 114 117 136 164 173 183 232 325 433 487 509 522 554", "to_the_nearest_spectators_Å": ["Cl4–H(l) 3.04", "Cl7–H(l) 3.15"], "structure_Å": "Cl1 0.00 0.00 4.96; Si2 -0.11 -2.05 4.48; Cl3 -0.32 -2.94 2.18; Cl4 1.63 -2.92 5.29; Si5 -1.86 -2.96 5.80; Cl6 -1.80 -2.77 7.85; Cl7 -1.96 -4.98 5.35; Cl8 -3.65 -2.11 5.15; Si(s) -0.09 -3.62 -0.06; H(l) 4.11 -2.19 3.69; H(l) -4.08 -4.48 3.07"}}, "notes": ["Some of the clean face's values are from a cell of another width.", "In RPBE the reactant lies above the free molecule at this structure, so barriers and rates from that state mean little there."], "run_times": ["a search for a fragment's layers with the learned potential PET-MAD (228 atoms): 4,192 s on 16 vCPUs (AMD EPYC).", "anneals by molecular dynamics, and relaxations with a learned potential, and not DFT (174 atoms): 88 s on one shared H100.", "relaxations with a learned potential, and not DFT (174 atoms): 2 s on one shared H100.", "rev-vdW-DF2 relaxation of a slab in our DFT code, 4 runs (174 atoms): 318 to 653 s each on 16 vCPUs (AMD EPYC).", "rev-vdW-DF2 single point on a slab in our DFT code, with a search for lower electronic states, 4 runs (174 to 182 atoms): 58 to 1,393 s each on 16 vCPUs (AMD EPYC, Intel Xeon).", "a search for a fragment's poses with the learned potential PET-MAD (128 atoms): 609 s on 16 vCPUs (AMD EPYC).", "a search for a step's saddles with the learned potential PET-MAD, 2 runs (128 to 182 atoms): 1,497 to 5,879 s each on 16 vCPUs (AMD EPYC).", "a search for a fragment's poses among spectators with the learned potential PET-MAD (182 atoms): 914 s on 16 vCPUs (AMD EPYC).", "rev-vdW-DF2 search for a saddle and its ends in our DFT code, with the learned potential PET-MAD choosing the steps (182 atoms): 2,601 s on 16 vCPUs (AMD EPYC).", "r²SCAN+rVV10 single point on a slab in our DFT code, with a search for lower electronic states, 2 runs (174 to 182 atoms): 453 to 544 s each on 16 vCPUs (AMD EPYC).", "optB88-vdW single point on a slab in our DFT code, with a search for lower electronic states, 2 runs (174 to 182 atoms): 159 to 210 s each on 16 vCPUs (AMD EPYC, Intel Xeon).", "RPBE single point on a slab in our DFT code, with a search for lower electronic states, 2 runs (174 to 182 atoms): 100 to 205 s each on 16 vCPUs (Intel Xeon).", "rev-vdW-DF2 force constants of an adsorbate by finite differences in our DFT code, 2 runs (182 atoms): 777 to 1,348 s each on 16 vCPUs (AMD EPYC, Intel Xeon)."]}